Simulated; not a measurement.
{"formula": "MgIr3Si7", "space_group": "R-3c", "property": "surface energy and work function", "of": {"face": "(0 0 0 1)", "termination": "half a plane of Mg, with 3 Si at 0.58 Å beneath it as cut"}, "method": {"name": "r²SCAN on a slab", "program": "dft", "known_error": "In our r²SCAN tests, work functions were 0.2 eV too low on average and up to 0.7 (37 faces of 16 crystals), and five elements' mean surface energies within 21% of measurement; compounds' are untested."}, "notes": ["The surface stress is rough: in our test on one face of a metal, it went from 0.8 to 1.9 N/m with the mesh and the thickness.", "The cut leaves half of one plane on each side, and a face that ends in a whole plane can have very different values.", "The slab is bare and stoichiometric. A learned potential (PET-OMat) chose its cut and starting positions, from which r²SCAN relaxed it. A reconstruction may have been missed, and no other thickness was tried.", "The values leave out spin–orbit coupling."], "structure": {"cell": {"a": 7.533, "c": 19.867}, "sites": [["Mg", "6b", 0, 0, 0], ["Ir", "18e", 0.3242, 0, 0.25], ["Si", "6a", 0, 0, 0.25], ["Si", "36f", 0.0121, 0.2009, 0.1373]], "relaxed_in": "r²SCAN", "starting_structure": "a measured one from the Crystallography Open Database", "slab": {"atoms": 88, "thickness_A": 13.2, "surface_cell": {"a": 7.53, "b": 13.05, "gamma": 90.0}}}, "values": {"surface_energy_J_per_m2": 1.56, "work_function_eV": 4.42, "tensile_surface_stress_averaged_over_directions_N_per_m": 0.4, "outer_atoms_move_out_from_slab_middle_A": {"Mg": -0.35}}, "ground_state": {"method": "r²SCAN", "program": "dft", "energy_above_hull_meV_per_atom": 1, "magnetic_order": "none"}, "notes_on_the_results": {"notes": ["The cut breaks 12.2 Ir–Si (2.44 Å), 12.2 Mg–Si (3.10 to 3.16 Å) and 6.1 Mg–Ir (3.04 Å) bonds per nm², for the two new faces together.", "Another cut of this face gives 1.57 J/m², as the mean of its two sides."]}, "run_times": {"this_property": ["The learned potential PET-OMat, first guess at the structure, which DFT may not use (22 atoms): 40 s on 4 vCPUs (AMD EPYC).", "The learned potential PET-OMat, screening and relaxations of candidate slabs, 3 runs (at most 112 atoms): from 2.7 min (1 face) to 5.4 min (14 faces) on 16 vCPUs (AMD EPYC), summing to 11 min.", "r²SCAN relaxation in a fixed cell, 6 runs (cell with vacuum): from 30 s (44 atoms, 25 k-points, 5 steps) to 6.3 min (88 atoms, 15 k-points, 12 steps) on 16 vCPUs (AMD EPYC), summing to 19 min.", "r²SCAN single point, 11 runs: from 36 s (44 atoms, 64 k-points, cell with vacuum) to 5.2 min (88 atoms, 32 k-points, cell with vacuum) on 16 vCPUs (AMD EPYC), summing to 24 min.", "Together these used 14 vCPU-hours.", "These runs were for 6 cuts of its faces together."]}}